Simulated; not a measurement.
{"formula": "BaOsO3", "space_group": "Pm-3m", "property": "Bader charges", "method": {"name": "r²SCAN, with Bader's analysis of the density", "program": "our DFT code", "known_error": "In our tests on over 100 crystals, our DFT code's and VASP's mean charges of an element differed by 0.01 e in the median, and by about 0.3 e at most, in perchlorates, where our DFT code's match a calculation with all the electrons."}, "notes": ["A Bader charge is not an oxidation state: in a salt it's usually smaller, and in an alloy it also counts how the atoms share the space.", "Our own script averages the atoms' charges, and gives any maximum of the density on a bond between two like atoms of a non-metal or metalloid to those atoms.", "Electrons between the atoms, as in an electride, count as an atom's unless the density has a maximum there.", "The values leave out spin–orbit coupling.", "The remaining notes are on the crystal's structure and ground state.", "A real form can lie above another if it is made at high pressure or temperature. DFT can also misrank two forms, as r²SCAN puts rutile above anatase, and hcp Co above bcc.", "Without a U, r²SCAN can turn an insulating oxide or halide with moments into a metal.", "The magnetic orders were compared without spin–orbit coupling, which is strong on Os, and can change which is lowest.", "r²SCAN can give a metal moments that are too large, or that the real one lacks, and can choose the wrong order."], "caution": "The crystal's structure or ground state is in some doubt; see the notes after the results.", "structure": {"cell": {"a": 4.027}, "sites": [["Ba", "1a", 0, 0, 0], ["Os", "1b", 0.5, 0.5, 0.5], ["O", "3c", 0, 0.5, 0.5]], "relaxed_in": "r²SCAN", "starting_structure": "a calculated one from the Materials Project"}, "values": {"mean_charges_e": {"Ba": 1.59, "Os": 1.98, "O": -1.19}, "mean_basin_volumes_Å3": {"Ba": 20.4, "Os": 11.5, "O": 11.2}}, "ground_state": {"method": "r²SCAN", "program": "our DFT code", "energy_above_hull_meV_per_atom": 96, "magnetic_order": "antiferromagnetic"}, "notes_on_the_results": {"notes": ["The remaining notes are on the crystal's structure and ground state.", "Another structure of this formula, one built by analogy with a form of BaRuO₃, in space group P6_3/mmc, lies 46 meV per atom below the crystal.", "In its magnetic order, a distortion strains the crystal by up to 1.2%, which is averaged out in the structure that is given.", "Spin–orbit coupling takes the ground state's density of states at the Fermi level from 0.20 to 0.41 per eV per atom.", "By the formula's charges, its Os has four 5d electrons, and in an octahedron spin–orbit coupling usually leaves such an ion with no moment (J = 0). So the real crystal may well have no moments on Os, and no order of them. In our tests K₂OsBr₆ and Ba₂YIrO₆ kept their moments even with the coupling, though both are really non-magnetic (Warzanowski et al., doi:10.1103/PhysRevB.108.125120, 2023; and Hammerath et al., arXiv:1707.06027, 2017)."]}, "run_times": {"this_property": ["Our DFT code, r²SCAN single point with Bader charges (20 atoms, 432 k-points, spin-polarised): 21 s on 16 vCPUs (AMD EPYC)."]}}